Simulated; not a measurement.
{"formula": "Rb3ScAs2", "space_group": "Ibam", "property": "electric field gradients and quadrupole couplings", "method": {"name": "r²SCAN+rVV10", "program": "dft", "known_error": "In our tests on 74 crystals, 83 quadrupole couplings of various elements lay typically 10% from the measured ones, and within 25% four times in five, though small ones can be far off."}, "notes": ["The gradients are for atoms at rest. Vzz is the tensor's principal value of largest size. A coupling is the size of eQVzz/h, for the isotope's tabulated quadrupole moment Q (Stone, IAEA, INDC(NDS)-0833, 2021). A site's number counts its element's sites in the structure's order."], "caution": "Some of these results are doubtful; see the notes after them.", "structure": {"cell": {"a": 8.175, "b": 15.243, "c": 6.983}, "sites": [["Rb", "4a", 0, 0, 0.25], ["Rb", "8j", 0.2161, 0.3145, 0], ["Sc", "4b", 0.5, 0, 0.25], ["As", "8j", 0.1802, 0.5924, 0]], "relaxed_in": "r²SCAN+rVV10", "starting_structure": "a guess, made by putting other elements into another crystal's structure, and relaxing or resizing it with learned potentials"}, "values": {"sites": {"Rb1": {"Vzz_1e21_V_per_m2": -10.4, "asymmetry": 0.11, "isotope": "87Rb", "quadrupole_coupling_size_MHz": 33.5, "highest_NQR_line_MHz": 16.8}, "Rb2": {"Vzz_1e21_V_per_m2": -5.66, "asymmetry": 0.96, "isotope": "87Rb", "quadrupole_coupling_size_MHz": 18.3, "highest_NQR_line_MHz": 10.4}, "Sc": {"Vzz_1e21_V_per_m2": -2.68, "asymmetry": 0.34, "isotope": "45Sc", "quadrupole_coupling_size_MHz": 14.3, "highest_NQR_line_MHz": 3.02}, "As": {"Vzz_1e21_V_per_m2": 4.52, "asymmetry": 0.23, "Vzz_axis": "at 81° to its shortest bond (to Sc)", "isotope": "75As", "quadrupole_coupling_size_MHz": 34.0, "highest_NQR_line_MHz": 17.2}}}, "ground_state": {"method": "r²SCAN+rVV10", "program": "dft", "energy_above_hull_meV_per_atom": 0, "magnetic_order": "none"}, "notes_on_the_results": {"notes": ["By Löwdin's projections, As's p orbital along the axis of Vzz holds 1.53 electrons, and the two across it 1.53 each on average. These counts move charge from anions to cations, so they compare only between sites with like neighbours, and to about 0.03 electron. In our tests an imbalance of under 0.2 electron followed the gradient poorly.", "Where the asymmetry is near 1, Vzz's sign and axis say little.", "The remaining notes are on the crystal's structure and ground state.", "At its size, the gap in r²SCAN+rVV10 is typically 20 to 40% too narrow, by our tests, and can be under half the real one."]}, "run_times": {"this_property": ["r²SCAN+rVV10 single point with electric field gradients (12 atoms, 96 k-points): 48 s on 4 vCPUs (Intel Xeon).", "r²SCAN+rVV10 single point (12 atoms, 96 k-points): 72 s on 4 vCPUs (Intel Xeon).", "Together these used 8.0 vCPU-minutes."]}}